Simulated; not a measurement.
{"formula": "In2SeS2", "space_group": "I4_1md", "property": "band gap under pressure", "method": {"name": "r²SCAN+rVV10, from cells of slightly less and more volume with the shape and atoms relaxed, at 0 K", "program": "dft", "known_error": "In our tests of r²SCAN on nine mostly stiff crystals without moments, the gap's dE/d ln V was on average 1.0 eV from the measured one and its dE/dP 7 meV per GPa, though a soft crystal's error per GPa can be many times that."}, "notes": ["The remaining notes are on the crystal's structure and ground state.", "The gap in r²SCAN+rVV10 is typically 20 to 30% too narrow, by our tests."], "caution": "Some of these results are doubtful; see the notes after them.", "values": {"gap_slope_with_pressure_meV_per_GPa": null, "gap_slope_with_log_volume_eV": null, "least_direct_gap_slope_with_log_volume_eV": null, "hydrostatic_bulk_modulus_GPa": 20.4}, "structure": {"cell": {"a": 7.324, "c": 11.245}, "sites": [["In", "8b", 0, 0.234, 0], ["Se", "4a", 0, 0, 0.6066], ["S", "8b", 0, 0.2499, 0.2194]], "relaxed_in": "r²SCAN+rVV10", "starting_structure": "a calculated one, made by putting other elements into a structure from the Materials Project or the Crystallography Open Database and relaxing it with the learned potential PET-OMat"}, "ground_state": {"method": "r²SCAN+rVV10", "program": "dft", "energy_above_hull_meV_per_atom": 70, "band_gap_eV": 2.11, "magnetic_order": "none"}, "notes_on_the_results": {"notes": ["With 2% less and more volume (steps of 0.02 in ln V), and the shape and atoms relaxed, the pressure changes by +0.42 and −0.40 GPa, which is a bulk modulus of 20.4 GPa. Each 1% of volume changes a by 0.30% and c by 0.39%.", "The r²SCAN+rVV10 gap changes by −7 meV when squeezed and by −3 meV when stretched. Those make no single slope. The squeezed side alone gives a dE/d ln V of 0.33 eV and the stretched side −0.13, and neither counts as a result.", "The least direct gap changes by −7 meV when squeezed and by −3 meV when stretched. Those make no single slope. The squeezed side alone gives a dE/d ln V of 0.33 eV and the stretched side −0.13, and neither counts as a result."]}, "run_times": {"this_property": ["r²SCAN+rVV10 relaxation in a fixed cell, 7 runs (10 atoms, 5×5×5 k-mesh): from 7 s (1 step) to 20 s (5 steps) on 16 vCPUs (AMD EPYC), summing to 90 s.", "r²SCAN+rVV10 single point with band energies, 3 runs (10 atoms, bands at 32 k-points): from 16 s (32 k-points) to 18 s (3×3×3 k-mesh) on 4 vCPUs (AMD EPYC), summing to 51 s.", "Together these used 27 vCPU-minutes."]}}